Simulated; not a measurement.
{"formula": "Fe3Co4Zn", "space_group": "P4/mmm", "property": "plasma frequency and Fermi velocity", "method": {"name": "r²SCAN", "program": "The DFT code and BoltzTraP2 26.3.1", "known_error": "In our tests on 28 metals, its plasma frequencies missed the measured ones by 13% in the median and were mostly too high, most of all in the magnets Fe and FeSn, at 1.7 and 2.6 times the measured."}, "notes": ["BoltzTraP2 interpolated the bands from 531 irreducible k-points. The sums over the Fermi surface are at 300 K, without spin–orbit coupling. The plasma frequency is Drude's, unscreened. All electrons are taken to have one mean free path λ, which isn't calculated. Correlations that make electrons heavier are left out.", "These are the figures of the magnetic order that is given, and can change much with that order.", "The remaining notes are on the crystal's structure and ground state.", "r²SCAN puts the magnetic metals Cr, Fe and Co too low in energy beside many of their compounds, so one that has been made can seem unstable, most of all where that element is among its competing phases.", "r²SCAN can give a metal moments that are too large, or that the real one lacks, and can choose the wrong order."], "structure": {"cell": {"a": 4, "c": 5.669}, "sites": [["Fe", "1a", 0, 0, 0], ["Fe", "1b", 0, 0, 0.5], ["Fe", "1c", 0.5, 0.5, 0], ["Co", "4i", 0, 0.5, 0.2423], ["Zn", "1d", 0.5, 0.5, 0.5]], "relaxed_in": "r²SCAN", "starting_structure": "a calculated one from the Alexandria database"}, "values": {"plasma_frequency_eV": 5.83, "rms_fermi_velocity_1e5_m_per_s": 4.52, "resistivity_times_mean_free_path_1e-16_ohm_m2": 11.8, "lowest_plasma_frequency_eV": 5.77, "highest_plasma_frequency_eV": 5.95, "resistivity_times_mean_free_path_along_best_axis_1e-16_ohm_m2": 11.3, "resistivity_times_mean_free_path_along_worst_axis_1e-16_ohm_m2": 12.0, "spin_polarisation_of_current_percent": 94}, "ground_state": {"method": "r²SCAN", "program": "dft", "energy_above_hull_meV_per_atom": 29, "magnetic_order": "ferromagnetic"}, "notes_on_the_results": {"notes": ["The plasma frequency is 5.77 eV in the ab plane and 5.95 along c, with a root mean square of 5.83.", "The resistivity times λ is 12.0 × 10⁻¹⁶ Ω m² in the ab plane and 11.3 along c, with a harmonic mean of 11.8.", "The mean plasma frequency is 5.75 eV for the majority spin and 0.99 eV for the minority spin, which add in squares. In these sums the two spins have 0.14 and 0.58 states per eV and atom, with root-mean-square velocities of 10.0 and 0.85 × 10⁵ m/s. With one relaxation time, the current's spin polarisation is 94%, in favour of the majority spin.", "The remaining notes are on the crystal's structure and ground state.", "Another structure of this formula, one from our own calculations in space group R-3m, lies 8 meV per atom below the crystal."]}, "run_times": {"this_property": ["r²SCAN single point with band energies, 6 runs (8 atoms, 972 k-points, spin-polarised): from 15 s (bands at 90 k-points) to 24 s (bands at 320 k-points) on 16 vCPUs (AMD EPYC), summing to 1.8 min.", "BoltzTraP2, band interpolation and Boltzmann transport, 3 runs (8 atoms, 12 bands): from 27 s (531 irreducible k-points) to 31 s (220 irreducible k-points) on 4 vCPUs (AMD EPYC), summing to 88 s.", "Together these used 34 vCPU-minutes."]}}